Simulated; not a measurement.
{"formula": "CaSnO3", "space_group": "Pnma", "property": "the elastic constants, and the bulk, shear and Young's moduli", "method": {"name": "small strains, starting from the crystal as relaxed in r²SCAN+rVV10", "program": "our DFT code", "run_in": "r²SCAN+rVV10", "as_run": ["Our DFT code strained the relaxed crystal, in r²SCAN+rVV10."], "in_general": "The cell is strained slightly along each independent direction, its atoms are relaxed, and the elastic constants are read from the stresses, in the ground state's own method and magnetic order. The moduli are Hill's means for a dense polycrystal at 0 K. They say how a perfect crystal gives at first, and nothing of when it yields or breaks. Our DFT code, VASP or ABINIT gives the forces and stresses, and our own scripts fit the constants to them. Outside our DFT code they also relax the atoms, and they correct VASP's stress for its cutoff."}, "notes": ["Our DFT code strained the relaxed crystal, in r²SCAN+rVV10."], "structure": {"cell": {"a": 5.671, "b": 7.871, "c": 5.498}, "sites": [["Ca", "4c", 0.0537, 0.25, 0.4858], ["Sn", "4a", 0, 0, 0], ["O", "4c", 0.4614, 0.25, 0.604], ["O", "8d", 0.2009, 0.5543, 0.6974]], "relaxed_in": "r²SCAN+rVV10", "starting_structure": "a measured one from the Crystallography Open Database"}, "values": {"bulk_modulus_in_GPa": 170, "shear_modulus_in_GPa": 90, "Young's_modulus_in_GPa": 229}, "notes_on_the_results": {"notes": ["Elastic constants in GPa (atoms relaxed under strains of about 1%, x along a and y in the plane of a and b): C₁₁ = 309, C₁₂ = 105, C₁₃ = 126, C₂₂ = 290, C₂₃ = 103, C₃₃ = 267, C₄₄ = 81.2, C₅₅ = 92.3, C₆₆ = 101.", "A polycrystal, by Hill's mean: bulk modulus 170 GPa, shear modulus 89.9 GPa, Young's modulus 229 GPa, Poisson's ratio 0.28."]}, "run_times": {"this_calculation": ["Our DFT code, r²SCAN+rVV10 relaxation in a fixed cell for the elastic constants, 7 runs (20 atoms, 72 k-points): from 9 s to 30 s (both of those: 4 steps) on 16 vCPUs, summing to 1.9 min."]}}